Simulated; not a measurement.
{"film": "borophosphosilicate glass with three B and two P to 14 Si", "guest": "Ta", "method": "Plane-wave PAW DFT in our DFT code, at Γ, in fixed periodic cells with one added atom of the guest. Many starts were proposed by a learned potential, and r²SCAN found every structure here, with a cutoff of 330 eV, coarse grids and a held total spin. Energies are single points at those structures, with a free spin and the program's search for lower electronic states, in r²SCAN, r²SCAN+rVV10 and PBEsol at 570 eV, and in HSE06 and DD-PBE0 at 510 eV. (The cutoffs are smooth, and the program's warnings quote their upper ends, 10% higher.) Another method may prefer another site, spin or path than r²SCAN's. DD-PBE0 is PBE0 with 1/ε∞ of exact exchange, here 0.46. A full shell with a wide gap was tested for a magnetic state only in r²SCAN. There is no spin–orbit coupling, and no thermal or zero-point term. A cell's highest filled and lowest empty Kohn–Sham levels are given where they lie at the guest, shifted for its images, which can put them outside the gap.", "cells": "The film is modelled by 5 periodic cells, with no surface, which were chosen from 12 for a low energy and a wide gap. Each was built from chosen groups, with no dangling bond, by Wooten, Winer and Weaire's bond switching on our own rough springs, at a chosen 2.18 g/cm³, so its chemistry is assumed, and a deposited film has more defects. The learned potential PET-MAD-S 1.6 then relaxed each, with or without a brief anneal, and kept whichever of 40 or more local disturbances lowered it, and r²SCAN+rVV10 relaxed it to zero stress. This record uses 2 of them.", "check_against_measurements": "We found no measured energy of solution or charge level to check these against. Ten ions' bonds in silica, two silicate glasses and As₂Se₃ were a mean of 3.7% from those in X-ray absorption, and mostly too long, which missed our mark of 3%. The measured ions have compensating charges nearby, which these lack, and six are in a glass of another composition.", "known_errors": "Cells scatter by a median 0.14 eV, and in 10 trials another seed's first search moved the stablest energy by a mean of 0.15 eV (each about 6% of a typical one), and at worst by 0.65 eV. In cells four times as large, 9 energies at charge +1 moved by a mean of 0.02 eV (about 1%), 16 at +2 by 0.10 eV (2%), and 10 at higher charges by 0.25 eV (5%), and at worst by 0.53 eV. About a tenth of charged sites have a potential that is centred away from the guest, and can be further off. VASP's r²SCAN, at the same structures, differed from 21 energies of solution by a mean of 0.04 eV (1.5%). A search twice as hard found a site over 0.1 eV lower for 16 of 81 charges, and ended that much higher for 3. Real films have rarer and deeper sites, and other defects, than a few small cells do, and their density may differ.", "film_alone": {"atoms_in_a_cell": {"Si": 28, "B": 6, "P": 4, "O": 75}, "density_g_per_cm3": 2.26, "r²SCAN_permittivity_at_Γ_as_a_median_of_three_cells": {"static": 3.95, "optical": 2.19}, "gap_at_Γ_eV": {"r²SCAN": 5.89, "r²SCAN+rVV10": 5.76, "PBEsol": 5.25, "HSE06": 7.01, "DD-PBE0": 9.91}}, "definitions": "An energy of solution is that of moving one atom from its own crystal (bcc Ta, relaxed in each semilocal method on a dense mesh), or from the vacuum, to the lowest site found in a cell. Any electrons go to or from the middle of that method's gap. A real contact sets another Fermi level, and each eV higher adds the charge × 1 eV, so a negative energy needn't mean that the metal dissolves. A charge is the whole cell's, and needn't be the guest's oxidation state. Its images are corrected by Kumagai and Oba's scheme. Charges from 0 to +3 were tried. A learned potential relaxed over 100 starts in a cell, in its voids and its bonds, and at each charge r²SCAN relaxed the lowest few and some others. The guest replaces no atom, so a slow reaction with the film could end lower. A charge has values only if r²SCAN leaves no loose electron, hole or spin in the film in at least half of the cells, though the film's own bonds may take up or give a pair of electrons. A level under 0 or over the gap lies in a band. Two of the film's atoms count as bonded up to 0.33 Å over their covalent radii's sum, unless both are Si, Ge, B or P and they share two or more N, O or C neighbours. A bond is listed as broken or made only if their distance also changes by over 0.5 Å, and a metal's contacts with metals, Si or Ge aren't listed.", "stablest_charge_at_mid-gap": {"r²SCAN": "+1", "r²SCAN+rVV10": "+1", "PBEsol": "+1", "HSE06": "+1", "DD-PBE0": "+1"}, "its_mean_energy_of_solution_eV": {"from_its_crystal": {"r²SCAN": 0.23, "r²SCAN+rVV10": 0.12, "PBEsol": 0.32}, "from_the_free_atom": {"r²SCAN": -7.69, "r²SCAN+rVV10": -8.19, "PBEsol": -8.61, "HSE06": -7.27, "DD-PBE0": -6.97}}, "references'_moments_μB": {"the_free_atom": 3.0}, "mean_charge_levels_over_the_valence_edge_eV": {"r²SCAN": {"+3/+2": 0.52, "+2/+1": 1.27, "+1/0": 2.96}, "r²SCAN+rVV10": {"+3/+2": 0.54, "+2/+1": 1.27, "+1/0": 2.98}, "PBEsol": {"+3/+2": 0.53, "+2/+1": 0.82, "+1/0": 3.08}, "HSE06": {"+3/+2": 1.39, "+2/+1": 2.13, "+1/0": 3.83}, "DD-PBE0": {"+3/+2": 3.04, "+2/+1": 4.18, "+1/0": 5.38}}, "methods_agree_on": {"the_stablest_charge": true, "the_sign_from_its_crystal": true, "the_sign_from_the_free_atom": true}, "by_charge": {"0": {"mean_from_its_crystal_eV": {"r²SCAN": 0.25, "r²SCAN+rVV10": 0.21, "PBEsol": 0.78}, "mean_from_the_free_atom_eV": {"r²SCAN": -7.67, "r²SCAN+rVV10": -8.09, "PBEsol": -8.15, "HSE06": -6.94, "DD-PBE0": -6.55}, "r²SCAN_lowest_sites": {"cell 1": {"from_its_crystal_eV": 0.19, "film's_bonds_changed": {"broken": {"P–O": 3}}, "neighbours_Å": "O 1.86, O 1.90, O 1.90, O 1.95", "guest's_Bader_charge_e": 2.7, "cell's_moment_μB": 1.0, "guest's_Hirshfeld_moment_μB": 0.05, "highest_filled_level": {"over_the_film's_valence_edge_eV": 2.33, "share_on_the_guest": 0.04}, "lowest_empty_level": {"over_the_film's_valence_edge_eV": 4.08, "share_on_the_guest": 0.12}, "atoms_within_3.6_Å_of_the_guest_xyz": "O -1.30 1.21 0.56; O 0.57 -0.56 1.72; O 1.67 0.64 -0.65; O -0.74 -0.66 -1.68; P -0.96 -2.06 -0.77; B -2.33 2.00 0.16; Si 2.53 1.96 -0.30; O 2.04 2.56 1.11; Si 0.87 -1.30 3.11; O -2.90 1.74 -1.06"}, "cell 2": {"from_its_crystal_eV": 0.3, "film's_bonds_changed": {"broken": {"P–O": 3}}, "neighbours_Å": "O 1.89, O 1.91, O 1.94, O 1.94, O 2.38", "guest's_Bader_charge_e": 2.8, "cell's_moment_μB": 1.0, "guest's_Hirshfeld_moment_μB": 0.05, "highest_filled_level": {"over_the_film's_valence_edge_eV": 2.76, "share_on_the_guest": 0.04}, "lowest_empty_level": {"over_the_film's_valence_edge_eV": 4.49, "share_on_the_guest": 0.19}, "atoms_within_3.6_Å_of_the_guest_xyz": "O 0.99 1.58 0.30; O 1.34 -0.71 -1.16; O -0.92 -0.23 1.69; O -1.39 0.52 -1.25; O -0.93 -2.15 -0.42; P 0.46 -1.13 2.10; Si 2.56 1.92 0.50; Si -2.49 -0.20 -2.17; Si 2.02 -2.02 -1.72; O 3.49 0.64 0.10; P -0.45 -3.40 -1.07"}}}, "+1": {"mean_from_its_crystal_eV": {"r²SCAN": 0.23, "r²SCAN+rVV10": 0.12, "PBEsol": 0.32}, "mean_from_the_free_atom_eV": {"r²SCAN": -7.69, "r²SCAN+rVV10": -8.19, "PBEsol": -8.61, "HSE06": -7.27, "DD-PBE0": -6.97}, "r²SCAN_lowest_sites": {"cell 1": {"from_its_crystal_eV": 0.51, "charge_correction_in_that_eV": 0.44, "film's_bonds_changed": {"broken": {"P–O": 4}, "made": {"B–O": 1, "P–O": 1}}, "neighbours_Å": "O 1.79, O 1.84, O 1.86, O 1.87", "guest's_Bader_charge_e": 2.95, "cell's_moment_μB": 0, "lowest_empty_level": {"over_the_film's_valence_edge_eV": 3.34, "share_on_the_guest": 0.08}, "atoms_within_3.6_Å_of_the_guest_xyz": "O -0.97 1.48 0.30; O -0.04 -1.00 1.55; O 1.73 0.50 -0.46; O -0.94 -1.08 -1.21; P -2.21 -2.08 -0.80; Si 2.57 1.86 -0.10; B -2.07 2.42 -0.05; O 2.00 2.30 1.34; Si 0.60 -1.47 2.99; O -2.89 1.75 -1.02"}, "cell 2": {"from_its_crystal_eV": -0.05, "charge_correction_in_that_eV": 0.47, "film's_bonds_changed": {"broken": {"Si–O": 2, "P–O": 4}, "made": {"Si–O": 2, "P–P": 1, "P–O": 1}}, "neighbours_Å": "O 1.86, O 1.88, O 1.88, O 1.93, O 2.03", "guest's_Bader_charge_e": 3.07, "cell's_moment_μB": 0, "highest_filled_level": {"over_the_film's_valence_edge_eV": 0.05, "share_on_the_guest": 0.01}, "lowest_empty_level": {"over_the_film's_valence_edge_eV": 3.83, "share_on_the_guest": 0.41}, "atoms_within_3.6_Å_of_the_guest_xyz": "O -0.78 0.20 -1.68; O -0.86 0.98 1.35; O 1.43 1.22 -0.02; O 1.36 -1.35 -0.18; O -1.04 -1.60 0.69; Si 2.08 -2.23 -1.30; P -1.97 -2.70 0.09; Si 3.00 1.48 0.27; Si -0.77 1.56 2.89; Si -1.22 -0.20 -3.20; O -3.01 -1.78 -0.80"}}}, "+2": {"mean_from_its_crystal_eV": {"r²SCAN": 1.91, "r²SCAN+rVV10": 1.73, "PBEsol": 2.12}, "mean_from_the_free_atom_eV": {"r²SCAN": -6.01, "r²SCAN+rVV10": -6.57, "PBEsol": -6.81, "HSE06": -5.9, "DD-PBE0": -6.19}, "r²SCAN_lowest_sites": {"cell 1": {"from_its_crystal_eV": 2.01, "charge_correction_in_that_eV": 1.68, "film's_bonds_changed": {"broken": {"P–O": 3}, "made": {"P–O": 1}}, "neighbours_Å": "O 1.83, O 1.85, O 1.87, O 1.93, O 2.54", "guest's_Bader_charge_e": 3.0, "cell's_moment_μB": 1.0, "guest's_Hirshfeld_moment_μB": 0.07, "highest_filled_level": {"over_the_film's_valence_edge_eV": 0.16, "share_on_the_guest": 0.05}, "lowest_empty_level": {"over_the_film's_valence_edge_eV": 2.0, "share_on_the_guest": 0.3}, "atoms_within_3.6_Å_of_the_guest_xyz": "O -1.81 0.25 0.06; O 0.33 1.62 0.84; O 0.71 0.28 -1.70; O 0.67 -1.27 1.29; O -0.59 -2.16 -1.20; Si 1.52 2.38 1.67; Si 0.37 0.13 -3.31; Si -3.09 0.80 0.97; O 2.78 1.48 1.27; P 0.70 -1.83 2.83; B -0.96 -2.19 -2.58; Si -0.36 -3.54 -0.29"}, "cell 2": {"from_its_crystal_eV": 1.8, "charge_correction_in_that_eV": 1.66, "film's_bonds_changed": {"broken": {"Si–O": 1, "P–O": 2}, "made": {"Si–O": 1}}, "neighbours_Å": "O 1.90, O 1.92, O 1.92, O 1.95, O 2.02", "guest's_Bader_charge_e": 2.98, "cell's_moment_μB": 1.0, "guest's_Hirshfeld_moment_μB": 0.16, "highest_filled_level": {"over_the_film's_valence_edge_eV": 0.25, "share_on_the_guest": 0.11}, "lowest_empty_level": {"over_the_film's_valence_edge_eV": 1.71, "share_on_the_guest": 0.18}, "atoms_within_3.6_Å_of_the_guest_xyz": "O 0.27 0.98 -1.60; O 0.23 0.90 1.68; O -1.91 0.09 -0.14; O 1.86 -0.54 0.13; O -0.28 -1.97 -0.32; P 0.61 2.38 1.08; O 2.10 2.21 0.55; Si -0.38 0.68 -3.04; Si 2.85 -1.34 -0.84; P 0.52 -3.09 -0.96; O -0.33 -0.90 -3.22; Si -3.29 0.38 0.66"}}}, "+3": {"mean_from_its_crystal_eV": {"r²SCAN": 4.33, "r²SCAN+rVV10": 4.07, "PBEsol": 4.22}, "mean_from_the_free_atom_eV": {"r²SCAN": -3.59, "r²SCAN+rVV10": -4.23, "PBEsol": -4.72, "HSE06": -3.79, "DD-PBE0": -4.28}, "r²SCAN_lowest_sites": {"cell 1": {"from_its_crystal_eV": 4.5, "charge_correction_in_that_eV": 3.45, "film's_bonds_changed": {"broken": {"P–O": 3}, "made": {"P–O": 2}}, "neighbours_Å": "O 1.83, O 1.84, O 1.86, O 2.04, O 2.33, O 2.57", "guest's_Bader_charge_e": 3.04, "cell's_moment_μB": 0, "lowest_empty_level": {"over_the_film's_valence_edge_eV": 1.24, "share_on_the_guest": 0.5}, "atoms_within_3.6_Å_of_the_guest_xyz": "O 0.08 -0.24 1.81; O 0.91 -1.49 -0.57; O -1.70 -0.71 -0.30; O -0.67 1.92 -0.11; O 1.70 0.96 -1.27; O -0.33 0.52 -2.50; Si 1.27 0.53 -2.84; B 1.31 -2.73 -1.04; Si -3.17 -0.04 -0.49; O -2.65 1.25 -1.59; P -1.89 2.74 -0.60; Si 0.83 -0.89 3.16; O 3.18 1.26 0.70; Si 2.83 2.05 -0.66"}, "cell 2": {"from_its_crystal_eV": 4.15, "charge_correction_in_that_eV": 3.63, "film's_bonds_changed": {"broken": {"Si–O": 1, "P–O": 2}, "made": {"Si–O": 1}}, "neighbours_Å": "O 1.85, O 1.89, O 1.93, O 1.96, O 1.98", "guest's_Bader_charge_e": 3.06, "cell's_moment_μB": 0, "lowest_empty_level": {"over_the_film's_valence_edge_eV": 0.7, "share_on_the_guest": 0.05}, "atoms_within_3.6_Å_of_the_guest_xyz": "O 0.24 1.09 -1.48; O -1.89 0.07 0.01; O 1.86 -0.47 0.25; O 0.13 1.35 1.41; O -0.24 -1.94 -0.28; Si -0.39 0.79 -2.96; P 0.94 2.68 1.26; O -0.30 -0.80 -3.06; Si 2.89 -1.26 -0.71; P 0.58 -3.06 -0.92; O 2.28 2.23 0.66; Si -3.28 0.43 0.77; O 2.07 -2.72 -0.95"}}}}, "run_times": ["the guest's starting places, by geometry alone, 2 runs: 8 to 9 s each on 4 vCPUs (AMD EPYC 9755).", "relaxations with a learned potential, and not DFT, 16 runs (114 atoms): 3 to 26 s each on one shared H100.", "relaxations at each charge, in r²SCAN at the searches' cutoff, in our DFT code, 2 runs (114 atoms): 312 to 319 s each on one H100.", "single points in r²SCAN, then r²SCAN+rVV10, then PBEsol, with the search for lower states, in our DFT code, 10 runs (113 to 114 atoms): 68 to 501 s each on 8 vCPUs (AMD EPYC, AMD EPYC 9755, Intel Xeon).", "single points in HSE06, then DD-PBE0, with the search for lower states, in our DFT code, 2 runs (113 atoms): 15 to 17 s each on one H200.", "relaxations at each charge, in r²SCAN at the searches' cutoff, in our DFT code, 2 runs (114 atoms): 1,350 to 1,648 s each on 4 vCPUs (AMD EPYC 9755).", "relaxations of the film with the guest taken out, in r²SCAN at the searches' cutoff, in our DFT code, 2 runs (113 atoms): 787 to 990 s each on 4 vCPUs (AMD EPYC 9755).", "single points in r²SCAN, with the search for lower states, in our DFT code, 2 runs (113 atoms): 64 to 158 s each on 8 vCPUs (AMD EPYC 9755).", "single points in HSE06, then DD-PBE0, with the search for lower states, in our DFT code, 8 runs (114 atoms): 26 to 50 s each on one H100.", "the free atom in r²SCAN, in our DFT code (1 atoms): 185 s on 8 vCPUs (Intel Xeon).", "the free atom in r²SCAN+rVV10, in our DFT code (1 atoms): 312 s on 8 vCPUs (Intel Xeon).", "the free atom in PBEsol, in our DFT code (1 atoms): 91 s on 8 vCPUs (AMD EPYC).", "the free atom in HSE06, in our DFT code (1 atoms): 146 s on 8 vCPUs (AMD EPYC).", "the free atom in DD-PBE0, in our DFT code (1 atoms): 1,210 s on 8 vCPUs (AMD EPYC 9755).", "the guest's own crystal, relaxed in r²SCAN, in our DFT code (1 atoms): 25 s on 8 vCPUs (Intel Xeon).", "the guest's own crystal, relaxed in r²SCAN+rVV10, in our DFT code (1 atoms): 25 s on 8 vCPUs (Intel Xeon).", "the guest's own crystal, relaxed in PBEsol, in our DFT code (1 atoms): 19 s on 8 vCPUs (AMD EPYC)."]}